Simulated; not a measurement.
{"formula": "Na6MnF12", "space_group": "P-1", "property": "electric field gradients and quadrupole couplings", "method": {"name": "r²SCAN+U (U = 1.7 eV on Mn)", "program": "dft", "known_error": "In our tests on 74 crystals, none a known magnet or with a U, 83 quadrupole couplings lay typically 10% from the measured ones, but small ones can be far off, and in four salts with nearly degenerate d orbitals Fe's Mössbauer splittings were mostly 1.6 to 3 times too large."}, "notes": ["The gradients are for atoms at rest. Vzz is the tensor's principal value of largest size. A coupling is the size of eQVzz/h, for the isotope's tabulated quadrupole moment Q (Stone, IAEA, INDC(NDS)-0833, 2021). A site's number counts its element's sites in the structure's order.", "The gradients are those of the magnetic state, whose order, uneven filling of the orbitals or slight distortion can give a site a gradient or an asymmetry that the structure's symmetry forbids. Where it makes a site's atoms differ, the largest is given. An NQR line leaves out the hyperfine field of that order, which would split it.", "The remaining notes are on the crystal's structure and ground state.", "In our tests on five chlorides and bromides, the gap in r²SCAN with a U was up to 1.5 eV too narrow. We have tested no fluoride, whose gap may be several eV too narrow.", "r²SCAN+U can choose the wrong magnetic order, or give one to a crystal that really has none."], "caution": "The crystal's structure or ground state is in some doubt; see the notes after the results.", "structure": {"cell": {"a": 6.28, "b": 6.398, "c": 6.454, "alpha": 101.72, "beta": 93.56, "gamma": 99.99}, "sites": [["Na", "2i", 0.1594, 0.2764, 0.6035], ["Na", "2i", 0.2982, 0.5878, 0.1269], ["Na", "2i", 0.3821, 0.8312, 0.7137], ["Mn", "1a", 0, 0, 0], ["F", "2i", 0.0271, 0.9382, 0.7156], ["F", "2i", 0.0308, 0.2834, 0.9853], ["F", "2i", 0.1309, 0.5656, 0.4408], ["F", "2i", 0.2902, 0.0205, 0.0491], ["F", "2i", 0.4044, 0.5293, 0.8029], ["F", "2i", 0.4757, 0.1453, 0.5954]], "relaxed_in": "r²SCAN+U (U = 1.7 eV on Mn)", "starting_structure": "a calculated one from the Alexandria database"}, "values": {"sites": {"Na1": {"Vzz_1e21_V_per_m2": 1.37, "asymmetry": 0.67, "Vzz_axis": "at 88° to its shortest bond (to F)", "isotope": "23Na", "quadrupole_coupling_size_MHz": 3.46, "highest_NQR_line_MHz": 1.85}, "Na2": {"Vzz_1e21_V_per_m2": 1.22, "asymmetry": 0.19, "Vzz_axis": "at 74° to its shortest bond (to F)", "isotope": "23Na", "quadrupole_coupling_size_MHz": 3.07, "highest_NQR_line_MHz": 1.54}, "Na3": {"Vzz_1e21_V_per_m2": -1.45, "asymmetry": 0.42, "Vzz_axis": "towards a neighbouring F", "isotope": "23Na", "quadrupole_coupling_size_MHz": 3.64, "highest_NQR_line_MHz": 1.88}, "Mn": {"Vzz_1e21_V_per_m2": 1.54, "asymmetry": 0.53, "isotope": "55Mn", "quadrupole_coupling_size_MHz": 12.3, "highest_NQR_line_MHz": 3.51}, "F1": {"Vzz_1e21_V_per_m2": 13.2, "asymmetry": 0.04}, "F2": {"Vzz_1e21_V_per_m2": 13.3, "asymmetry": 0.04}, "F3": {"Vzz_1e21_V_per_m2": 25.6, "asymmetry": 0.05}, "F4": {"Vzz_1e21_V_per_m2": 13.4, "asymmetry": 0.1}, "F5": {"Vzz_1e21_V_per_m2": 4.58, "asymmetry": 0.34}, "F6": {"Vzz_1e21_V_per_m2": 21.3, "asymmetry": 0.02}}}, "ground_state": {"method": "r²SCAN+U", "program": "dft", "energy_above_hull_meV_per_atom": 26, "magnetic_order": "ferrimagnetic", "kind_of_order_is_decided_in_this_method": false}, "notes_on_the_results": {"notes": ["The remaining notes are on the crystal's structure and ground state.", "The crystal's relaxation began in space group R-3 with 19 atoms in the primitive cell, and didn't keep that symmetry.", "The magnetic order is undecided, since the lowest states are too close to rank with confidence."]}, "run_times": {"this_property": ["r²SCAN+U single point with electric field gradients (19 atoms, 180 k-points, spin-polarised): 4.1 min on 4 vCPUs (Intel Xeon)."]}}